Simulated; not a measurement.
{"formula": "ScZrAg6", "space_group": "C2/m", "property": "optical response and colour of a metal", "method": {"name": "r²SCAN", "program": "dft", "known_error": "In our tests on 21 metals, its reflectance near 633 nm missed the measured one by 4 percentage points in the median, but by 19 to 28 in copper, TiN and AuAl₂, and in an earlier test by 38 in VN."}, "notes": ["The spectrum is that of independent particles, without local fields or spin–orbit coupling. The free electrons' damping isn't calculated, but taken as 0.1 eV. The transitions between bands are smeared by 0.1 eV, and their lifetimes, which would smooth peaks and dips, are left out.", "A reflectance is a flat surface's at normal incidence, and the colour is that of its mirror reflection in daylight. They and ε are means over polarisations. The film is free-standing and has that mean ε, and the sunlight is AM1.5G. The sphere is far smaller than the wavelength, and a value for a range is a mean over photon energy.", "r²SCAN puts the filled d bands of Ag too high, so any transitions from them begin too low, in a true metal by some tenths of an eV.", "The lowest plasmon is taken as the first energy at which ε₁ rises through zero with an ε₂ under 2, or under 5 if that zero is sharp. The strongest peak of energy loss can lie far higher. Over 8 eV ε₁ often grazes zero, so the plasmon can be many eV wide, and another zero could have counted. Its energy hasn't been tested against measurement."], "values": {"unscreened_plasma_energy_of_free_electrons_eV": 3.89, "least_unscreened_plasma_energy_over_polarisations_eV": 2.93, "polarisation_of_plasmon_and_onset": "in the direction in which the crystal conducts best", "lowest_plasmon_eV": 9.8, "interband_onset_eV": null, "reflectance_percent": {"450 nm": 43, "550 nm": 43, "633 nm": 52, "650 nm": 54}, "permittivity_at_633_nm": {"ε1": -1.9, "ε2": 11}, "interband_ε2": {"0.5 eV": 82, "0.75 eV": 52, "1 eV": 30, "1.25 eV": 18, "1.5 eV": 15, "2 eV": 11, "3 eV": 9.4, "5 eV": 7.5}, "plasmonic_quality_−ε1/ε2_at_633_nm": 0.17, "colour_CIELAB": {"L*": 73, "a*": 6, "b*": 2, "C*": 6}, "sunlight_absorbed_by_an_opaque_piece_percent": 43, "daylight_through_a_10_nm_film_percent": 39, "width_of_hyperbolic_range_eV": 0.0, "absorption_of_a_small_sphere_in_water_um2_per_um3": {"400 to 700 nm": 22, "700 to 1350 nm": 6.2}, "mean_interband_ε2_from_800_to_2500_nm": 36}, "structure": {"cell": {"a": 9.036, "b": 4.279, "c": 8.576, "beta": 118.32}, "sites": [["Sc", "2a", 0, 0, 0], ["Zr", "2c", 0, 0, 0.5], ["Ag", "4i", 0.2489, 0, 0.374], ["Ag", "4i", 0.2508, 0, 0.8757], ["Ag", "4i", 0.5004, 0, 0.75]], "relaxed_in": "r²SCAN", "starting_structure": "a calculated one from the Alexandria database"}, "ground_state": {"method": "r²SCAN", "program": "dft", "energy_above_hull_meV_per_atom": 64, "magnetic_order": "none"}, "notes_on_the_results": {"notes": ["The free electrons' plasma energy is 3.89 eV (4.7 along b, 3.8 at 3° from c and 2.9 nearly perpendicular to the bc plane). The plasmon is given for light polarised in the direction in which the crystal conducts best. That polarisation's ε₁ first rises through zero at 2.43 eV, but with an ε₂ of 9.3 that is too damped to count as a plasmon. The lowest zero that is sharp, or has little loss, is the plasmon at 9.80 eV.", "Up to 8 eV, the mean ε₂ of the transitions between bands has local peaks of 16 at 3.7 eV and 6.9 at 6.1 eV. For light polarised in the direction in which the crystal conducts best, the ε₂ of the transitions between bands is already over 1 at 0.3 eV, the lowest energy that is looked at, so no onset is given. A clear window, in which it stays under 1 just above the plasmon, is looked for only where the plasmon lies under 5 eV.", "At 633 nm, by axis, ε is −5.8 + 9.0i along b, −5.0 + 9.7i along c and 5.1 + 14i perpendicular to the bc plane. Depending on the polarisation, the reflectance runs from 43 to 58%, a contrast of 14 points by the unrounded values.", "Between 0.5 and 5 eV, a small sphere of it in water absorbs with its most prominent peak at 3.00 eV, where its cross-section for each volume is 28 μm² per μm³ and ε is 0.43 + 7.8i for the polarisation that absorbs most. By 5 eV that cross-section has risen further, to 71. The sphere's plasmon needs ε₁ near −3.5 and a small ε₂.", "From 1.04 eV to 2.93 eV, ε₁ is negative for one polarisation and positive for another, and that is the widest of several such stretches. But to count as hyperbolic it has to be larger in size than ε₂ in both, and no such range is 0.05 eV wide. Within that stretch it comes nearest at 1.88 eV, where ε is −7.3 + 9.8i along b and 5.4 + 14i perpendicular to the bc plane."]}, "run_times": {"this_property": ["r²SCAN single point with independent-particle optics (8 atoms, 400 k-points, 200-point k-mesh for the optics, 124 bands, k·p interpolation between the k-points): 91 s on 4 vCPUs (Intel Xeon)."]}}